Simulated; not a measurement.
{"formula": "CsAg3Br6", "space_group": "P1", "property": "relaxed structure and formation energy", "method": {"name": "r²SCAN+rVV10", "program": "dft"}, "notes": ["The hull is built from a list of measured and predicted phases of these elements, in the same method. Most of those were relaxed by a learned potential and then loosely by DFT, which in a few left the potential's cell as it was.", "In our tests the cohesive energies of 22 transition metals missed by 0.4 eV per atom on average, and a compound carries its elements' errors in proportion.", "A label such as Ag1 counts that element's sites, in the structure's order.", "The formation energy is relative to bcc Cs, fcc Ag and solid Br₂.", "Our list of phases has no other structure of this formula, so none was compared."], "caution": "Some of these results are doubtful; see the notes after them.", "structure": {"cell": {"a": 7.185, "b": 7.249, "c": 7.643, "alpha": 93.99, "beta": 115.71, "gamma": 118.6}, "sites": [["Cs", "1a", 0, 0, 0], ["Ag", "1a", 0.102, 0.5762, 0.6421], ["Ag", "1a", 0.4572, 0.2403, 0.6997], ["Ag", "1a", 0.5011, 0.7474, 0.2471], ["Br", "1a", 0.0212, 0.17, 0.4887], ["Br", "1a", 0.3243, 0.8537, 0.4573], ["Br", "1a", 0.4663, 0.971, -0.0032], ["Br", "1a", 0.5364, 0.5142, 0.004], ["Br", "1a", 0.6379, 0.5486, 0.4862], ["Br", "1a", 0.9339, 0.4316, 0.9065]], "relaxed_in": "r²SCAN+rVV10", "before_relaxation": {"source": "a calculated one from the Alexandria database", "space_group": "P1", "cell": {"a": 7.357, "b": 7.457, "c": 7.81, "alpha": 96.3, "beta": 112.1, "gamma": 117.67}, "sites": [["Cs", "1a", 0, 0, 0], ["Ag", "1a", 0.1431, 0.5989, 0.6666], ["Ag", "1a", 0.4757, 0.2623, 0.6829], ["Ag", "1a", 0.5311, 0.7527, 0.265], ["Br", "1a", 0.0705, 0.2071, 0.4928], ["Br", "1a", 0.3454, 0.8548, 0.474], ["Br", "1a", 0.4708, 0.9554, 0.0216], ["Br", "1a", 0.5484, 0.5087, 0.0084], ["Br", "1a", 0.6937, 0.5858, 0.4989], ["Br", "1a", 0.9175, 0.4171, 0.8739]]}}, "values": {"formation_energy_eV_per_atom": -0.68, "energy_above_hull_meV_per_atom": 57, "cohesive_energy_eV_per_atom": 2.6, "band_gap_eV": 0.0, "states_at_fermi_level_per_eV_per_atom": 0.11, "unenhanced_sommerfeld_coefficient_mJ_per_K2_per_mol_of_atoms": 0.25, "density_g_per_cm3": 5.27, "volume_Å3_per_atom": 29.5, "magnetic_order": "none", "dimensions_of_bonding": 3, "is_polar": true, "nearest_neighbours_Å": {"Ag–Br": 2.56, "Cs–Br": 3.46}, "neighbours": {"Cs": "12 Br at 3.46 to 4.35 Å", "Ag1": "6 Br (5 at 2.77 to 2.91 and 1 at 3.41 Å)", "Ag2 and Ag3": "6 Br at 2.56 to 3.11 Å", "Br1": "3 Ag (1 at 2.58, 1 at 2.77 and 1 at 3.00 Å) and 2 Cs at 3.77 and 4.22 Å", "Br2": "3 Ag (1 at 2.71, 1 at 2.72 and 1 at 2.81 Å) and 2 Cs at 3.82 and 4.35 Å", "Br3": "3 Ag (1 at 2.60, 1 at 2.83 and 1 at 3.10 Å) and 2 Cs at 3.47 and 3.73 Å", "Br4": "3 Ag (1 at 2.60, 1 at 2.61 and 1 at 3.41 Å, the nearest two 166° apart) and 2 Cs at 3.52 and 3.86 Å", "Br5": "3 Ag (1 at 2.56, 1 at 2.91 and 1 at 2.98 Å) and 2 Cs at 3.75 and 4.04 Å", "Br6": "3 Ag (1 at 2.57, 1 at 2.80 and 1 at 3.11 Å) and 2 Cs at 3.46 and 3.89 Å"}, "shortest_distances_of_other_pairs_Å": {"Ag–Ag": 3.93}, "lowest_mixture_of_other_formulas": [{"formula": "CsAgBr3", "space_group": "Pm-3m", "share_of_atoms": 0.5, "formation_energy_eV_per_atom": -1.103, "structure_is_from": "the Materials Project"}, {"formula": "Ag3Br4", "space_group": "C2/m", "share_of_atoms": 0.467, "formation_energy_eV_per_atom": -0.397, "structure_is_by_analogy": true}, {"formula": "Br2", "share_of_atoms": 0.033}], "energy_above_that_mixture_meV_per_atom": 57}, "notes_on_the_results": {"notes": ["DFT reaches this structure both by itself and after a learned potential has taken the relaxation's first steps. No distortion of lower symmetry was looked for, except any that an order of spins or orbitals brings, so the crystal may be unstable against one.", "The states at the Fermi level are averaged over about 0.1 eV. Its bands overlap so little that this average may be what gives it most of them, so they and the Sommerfeld coefficient are only rough.", "Through its 6 Br, Ag1 shares a face with 1 Ag, edges with 3 Ag, and corners with 3 Ag (Ag–Br–Ag 121 to 125°). Through its 6 Br, Ag2 shares edges with 3 Ag, and corners with 6 Ag (Ag–Br–Ag 132 to 176°). Through its 6 Br, Ag3 shares a face with 1 Ag, and corners with 9 Ag (Ag–Br–Ag 121 to 176°). That count leaves out Cs.", "No lower state came from starting with parallel or opposed spins.", "It has no gap, as the valence and conduction bands overlap, by at least 0.09 eV.", "Its bands, in r²SCAN+rVV10, touch or overlap only slightly, and that functional can close a real gap."], "on_the_method": {"known_error": "On compounds with a large volume per atom in our tests, it missed measured formation enthalpies by 0.06 eV per atom and volumes by 1.7% on average. Its competing phases and elements may have used any of our builds. Put on one zero, their energies agreed within 0.13 meV per atom in nine of ten, but about one magnetic run in fifty ended in another state."}}, "run_times": {"relaxation_and_ground_state": ["The learned potential PET-MAD, first guess at the structure, which DFT may not use (10 atoms): 10 s on 4 vCPUs (Intel Xeon).", "r²SCAN+rVV10 single point, 9 runs: from 11 s (10 atoms, 4×4×4 k-mesh, spin-polarised, light settings) to 37 s (10 atoms, 7×7×7 k-mesh) on 16 vCPUs (Intel Xeon), summing to 2.7 min.", "r²SCAN+rVV10 single point, 2 runs (10 atoms): 28 s (3×3×3 k-mesh, spin-polarised) and 28 s (4×4×4 k-mesh, light settings) on 4 vCPUs (Intel Xeon).", "r²SCAN+rVV10 relaxation, 4 runs (10 atoms): from 6 s (36 k-points, 2 steps) to 36 s (5×5×5 k-mesh, 7 steps) on 16 vCPUs (Intel Xeon), summing to 70 s.", "r²SCAN+rVV10 single point with band energies, 3 runs (10 atoms, 180 k-points): from 18 s (bands at 15 k-points) to 66 s (bands at 421 k-points) on 16 vCPUs (Intel Xeon), summing to 1.8 min.", "Together these used 95 vCPU-minutes."]}}